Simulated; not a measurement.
{"series": "Ions by the loss of Et from GaEtₙ, in the gas", "what_changes": "the number of Et ligands, n", "about": "These values are gathered from the members' own records, and the series may have further members that aren't given here. A pair of members is compared in the methods that have both. The methods disagree on it if two put it in opposite orders, each by more than any stated margin, and it's otherwise too close to tell if one is within that margin. Signs are counted likewise. A percentage is null where the mean size is within the margin. Agreement between methods doesn't show that they're right.", "quantities": [{"quantity": "the threshold at 0 K of dissociative attachment, with the electron on what is lost, in eV", "methods_and_checks": ["A threshold is the least energy that an electron has to bring for the parts at rest, with no barrier or resonance calculated, and a negative one means that the step gives out energy. Single points in PySCF, in a triple-zeta basis with diffuse functions (quadruple zeta for CCSD(T)), on ωB97X-D3(BJ) structures, with a shared spin–orbit shift and, unless the value is vertical, zero-point energy. A member may never have been made. Each ion has the lowest form that any start reached. Other isomers weren't searched for, and may lie lower. Thresholds of attachment aren't checked against measurements."], "members": [{"member": "e⁻ + GaEt → Ga + C2H5⁻", "ωB97M-V": 2.64, "PBE0-D3(BJ)": 2.71, "r²SCAN-D4": 2.65, "B2GP-PLYP-D3(BJ)": 2.74, "CCSD(T)": 2.66}, {"member": "e⁻ + GaEt2 → GaEt + C2H5⁻", "ωB97M-V": 1.44, "PBE0-D3(BJ)": 1.66, "r²SCAN-D4": 1.69, "B2GP-PLYP-D3(BJ)": 1.57, "CCSD(T)": 1.45}, {"member": "e⁻ + GaEt3 → GaEt2 + C2H5⁻", "ωB97M-V": 3.24, "PBE0-D3(BJ)": 3.24, "r²SCAN-D4": 3.15, "B2GP-PLYP-D3(BJ)": 3.3, "CCSD(T)": 3.28}], "agreement": {"margin": 0.05, "all methods": {"on_each_member's_sign": {"agree": 3, "disagree": 0}, "on_each_pair's_order": {"agree": 3, "disagree": 0}}, "PBE0-D3(BJ) against ωB97M-V": {"on_each_member's_sign": {"agree": 3, "disagree": 0}, "on_each_pair's_order": {"agree": 3, "disagree": 0}, "mean_difference": 0.0967, "mean_absolute_difference_as_percent_of_the_mean_size": 4.0, "mean_absolute_difference_in_changes_between_members_as_percent_of_their_mean_size": 12.2}, "r²SCAN-D4 against ωB97M-V": {"on_each_member's_sign": {"agree": 3, "disagree": 0}, "on_each_pair's_order": {"agree": 3, "disagree": 0}, "mean_difference": 0.0567, "mean_absolute_difference_as_percent_of_the_mean_size": 4.8, "mean_absolute_difference_in_changes_between_members_as_percent_of_their_mean_size": 18.9}, "B2GP-PLYP-D3(BJ) against ωB97M-V": {"on_each_member's_sign": {"agree": 3, "disagree": 0}, "on_each_pair's_order": {"agree": 3, "disagree": 0}, "mean_difference": 0.0967, "mean_absolute_difference_as_percent_of_the_mean_size": 4.0, "mean_absolute_difference_in_changes_between_members_as_percent_of_their_mean_size": 3.9}, "CCSD(T) against ωB97M-V": {"on_each_member's_sign": {"agree": 3, "disagree": 0}, "on_each_pair's_order": {"agree": 3, "disagree": 0}, "mean_difference": 0.0233, "mean_absolute_difference_as_percent_of_the_mean_size": 1.0, "mean_absolute_difference_in_changes_between_members_as_percent_of_their_mean_size": 1.7}}}, {"quantity": "the threshold at 0 K of dissociative ionisation, in eV", "methods_and_checks": ["A threshold is the least energy that an electron has to bring for the parts at rest, with no barrier or resonance calculated, and a negative one means that the step gives out energy. Single points in PySCF, in a triple-zeta basis with diffuse functions (quadruple zeta for CCSD(T)), on ωB97X-D3(BJ) structures, with a shared spin–orbit shift and, unless the value is vertical, zero-point energy. A member may never have been made. Each ion has the lowest form that any start reached. Other isomers weren't searched for, and may lie lower. The check that follows covers only the members that are marked as within it. On 16 measured thresholds of dissociative ionisation (of halomethanes, three hydrides and three carbonyls), ωB97M-V is off by a mean of 0.25 eV (2.1%), which passes the limit of 3% that was set beforehand, as do its trends."], "members": [{"member": "e⁻ + GaEt → Ga⁺ + C2H5 + 2 e⁻", "ωB97M-V": 8.31, "PBE0-D3(BJ)": 8.36, "r²SCAN-D4": 8.37, "B2GP-PLYP-D3(BJ)": 8.35, "CCSD(T)": 8.41}, {"member": "e⁻ + GaEt2 → GaEt⁺ + C2H5 + 2 e⁻", "ωB97M-V": 8.57, "PBE0-D3(BJ)": 8.53, "r²SCAN-D4": 8.5, "B2GP-PLYP-D3(BJ)": 8.56, "CCSD(T)": 8.7}, {"member": "e⁻ + GaEt3 → GaEt2⁺ + C2H5 + 2 e⁻", "ωB97M-V": 8.75, "PBE0-D3(BJ)": 8.61, "r²SCAN-D4": 8.56, "B2GP-PLYP-D3(BJ)": 8.68, "CCSD(T)": 8.88}], "agreement": {"margin": 0.05, "all methods": {"on_each_member's_sign": {"agree": 3, "disagree": 0}, "on_each_pair's_order": {"agree": 3, "disagree": 0}}, "PBE0-D3(BJ) against ωB97M-V": {"on_each_member's_sign": {"agree": 3, "disagree": 0}, "on_each_pair's_order": {"agree": 3, "disagree": 0}, "mean_difference": -0.0433, "mean_absolute_difference_as_percent_of_the_mean_size": 0.9, "mean_absolute_difference_in_changes_between_members_as_percent_of_their_mean_size": 43.2}, "r²SCAN-D4 against ωB97M-V": {"on_each_member's_sign": {"agree": 3, "disagree": 0}, "on_each_pair's_order": {"agree": 3, "disagree": 0}, "mean_difference": -0.0667, "mean_absolute_difference_as_percent_of_the_mean_size": 1.2, "mean_absolute_difference_in_changes_between_members_as_percent_of_their_mean_size": 56.8}, "B2GP-PLYP-D3(BJ) against ωB97M-V": {"on_each_member's_sign": {"agree": 3, "disagree": 0}, "on_each_pair's_order": {"agree": 3, "disagree": 0}, "mean_difference": -0.0133, "mean_absolute_difference_as_percent_of_the_mean_size": 0.5, "mean_absolute_difference_in_changes_between_members_as_percent_of_their_mean_size": 25.0}, "CCSD(T) against ωB97M-V": {"on_each_member's_sign": {"agree": 3, "disagree": 0}, "on_each_pair's_order": {"agree": 3, "disagree": 0}, "mean_difference": 0.12, "mean_absolute_difference_as_percent_of_the_mean_size": 1.4, "mean_absolute_difference_in_changes_between_members_as_percent_of_their_mean_size": 6.8}}}, {"quantity": "the threshold at 0 K of dissociative attachment, with the electron on what remains, in eV", "methods_and_checks": ["A threshold is the least energy that an electron has to bring for the parts at rest, with no barrier or resonance calculated, and a negative one means that the step gives out energy. Single points in PySCF, in a triple-zeta basis with diffuse functions (quadruple zeta for CCSD(T)), on ωB97X-D3(BJ) structures, with a shared spin–orbit shift and, unless the value is vertical, zero-point energy. A member may never have been made. Each ion has the lowest form that any start reached. Other isomers weren't searched for, and may lie lower. Thresholds of attachment aren't checked against measurements."], "members": [{"member": "e⁻ + GaEt → Ga⁻ + C2H5", "note": "One determinant may give only part of the spin–orbit lowering of the free Ga⁻, so thresholds that produce it may be too high.", "ωB97M-V": 2.22, "PBE0-D3(BJ)": 1.99, "r²SCAN-D4": 1.79, "B2GP-PLYP-D3(BJ)": 2.23, "CCSD(T)": 2.18}, {"member": "e⁻ + GaEt3 → GaEt2⁻ + C2H5", "ωB97M-V": 1.94, "PBE0-D3(BJ)": 1.91, "r²SCAN-D4": 1.75, "B2GP-PLYP-D3(BJ)": 1.96, "CCSD(T)": 1.94}], "agreement": {"margin": 0.05, "all methods": {"on_each_member's_sign": {"agree": 2, "disagree": 0}, "on_each_pair's_order": {"agree": 0, "disagree": 0, "too_close_to_tell": 1}}, "PBE0-D3(BJ) against ωB97M-V": {"on_each_member's_sign": {"agree": 2, "disagree": 0}, "on_each_pair's_order": {"agree": 1, "disagree": 0}, "mean_difference": -0.13, "mean_absolute_difference_as_percent_of_the_mean_size": 6.3, "mean_absolute_difference_in_changes_between_members_as_percent_of_their_mean_size": 71.4}, "r²SCAN-D4 against ωB97M-V": {"on_each_member's_sign": {"agree": 2, "disagree": 0}, "on_each_pair's_order": {"agree": 0, "disagree": 0, "too_close_to_tell": 1}, "mean_difference": -0.31, "mean_absolute_difference_as_percent_of_the_mean_size": 14.9, "mean_absolute_difference_in_changes_between_members_as_percent_of_their_mean_size": 85.7}, "B2GP-PLYP-D3(BJ) against ωB97M-V": {"on_each_member's_sign": {"agree": 2, "disagree": 0}, "on_each_pair's_order": {"agree": 1, "disagree": 0}, "mean_difference": 0.015, "mean_absolute_difference_as_percent_of_the_mean_size": 0.7, "mean_absolute_difference_in_changes_between_members_as_percent_of_their_mean_size": 3.6}, "CCSD(T) against ωB97M-V": {"on_each_member's_sign": {"agree": 2, "disagree": 0}, "on_each_pair's_order": {"agree": 1, "disagree": 0}, "mean_difference": -0.02, "mean_absolute_difference_as_percent_of_the_mean_size": 1.0, "mean_absolute_difference_in_changes_between_members_as_percent_of_their_mean_size": 14.3}}}]}